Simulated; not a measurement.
{"formula": "Rb3(B12H12)Cl", "space_group": "R-3m", "property": "electric field gradients and quadrupole couplings", "method": {"name": "r²SCAN", "program": "dft", "known_error": "In our tests on 74 crystals, 83 quadrupole couplings of various elements lay typically 10% from the measured ones, and within 25% four times in five, though small ones can be far off."}, "notes": ["The gradients are for atoms at rest. Vzz is the tensor's principal value of largest size. A coupling is the size of eQVzz/h, for the isotope's tabulated quadrupole moment Q (Stone, IAEA, INDC(NDS)-0833, 2021). A site's number counts its element's sites in the structure's order.", "Our tests had no ²H.", "The remaining notes are on the crystal's structure and ground state.", "The gap in r²SCAN is typically 20 to 30% too narrow, by our tests."], "values": {"sites": {"Rb": {"Vzz_1e21_V_per_m2": -2.77, "asymmetry": 0.13, "isotope": "87Rb", "quadrupole_coupling_size_MHz": 8.93, "highest_NQR_line_MHz": 4.48}, "B1": {"Vzz_1e21_V_per_m2": -0.79, "asymmetry": 0.01, "isotope": "11B", "quadrupole_coupling_size_MHz": 0.773, "highest_NQR_line_MHz": 0.386}, "B2": {"Vzz_1e21_V_per_m2": -0.68, "asymmetry": 0.05, "isotope": "11B", "quadrupole_coupling_size_MHz": 0.664, "highest_NQR_line_MHz": 0.332}, "H1": {"Vzz_1e21_V_per_m2": 1.99, "asymmetry": 0.05, "isotope": "2H", "quadrupole_coupling_size_MHz": 0.138, "highest_NQR_line_MHz": 0.105}, "H2": {"Vzz_1e21_V_per_m2": 1.95, "asymmetry": 0.03, "isotope": "2H", "quadrupole_coupling_size_MHz": 0.135, "highest_NQR_line_MHz": 0.102}, "Cl": {"Vzz_1e21_V_per_m2": -0.51, "asymmetry": 0.0, "Vzz_axis": "along c", "isotope": "35Cl", "quadrupole_coupling_size_MHz": 1.01, "highest_NQR_line_MHz": 0.507}}}, "structure": {"cell": {"a": 10.07, "c": 11.329}, "sites": [["Rb", "9d", 0.5, 0, 0.5], ["B", "18h", 0.0586, 0.9414, 0.3817], ["B", "18h", 0.095, 0.905, 0.5282], ["H", "18h", 0.1, 0.9, 0.2979], ["H", "18h", 0.1623, 0.8377, 0.5498], ["Cl", "3a", 0, 0, 0]], "relaxed_in": "r²SCAN", "starting_structure": "a calculated one from the Materials Project"}, "ground_state": {"method": "r²SCAN", "program": "dft", "energy_above_hull_meV_per_atom": 0, "magnetic_order": "none"}, "notes_on_the_results": {"notes": ["By Löwdin's projections, Cl's p orbital along the axis of Vzz holds 1.94 electrons, and the two across it 1.93 each on average. These counts move charge from anions to cations, so they compare only between sites with like neighbours, and to about 0.03 electron. In our tests an imbalance of under 0.2 electron followed the gradient poorly."]}, "run_times": {"this_property": ["r²SCAN single point with electric field gradients (28 atoms, 128 k-points): 9 s on 4 vCPUs (AMD EPYC).", "r²SCAN single point (28 atoms, 128 k-points): 13 s on 4 vCPUs (AMD EPYC).", "Together these used 88 vCPU-seconds."]}}